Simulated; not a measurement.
{"formula": "C20H10N4O4", "space_group": "Cmce", "property": "Bader charges", "method": {"name": "r²SCAN+rVV10, with Bader's analysis of the density", "program": "our DFT code", "known_error": "In our tests on over 100 crystals, our DFT code's and VASP's mean charges of an element differed by 0.01 e in the median, and by about 0.3 e at most, in perchlorates, where our DFT code's match a calculation with all the electrons."}, "notes": ["Sites are numbered by element in the order of the structure's list, and are given only where an element's atoms differ by 0.05 e or more.", "A Bader charge is not an oxidation state: in a salt it's usually smaller, and in an alloy it also counts how the atoms share the space.", "Our own script averages the atoms' charges, and gives any maximum of the density on a bond between two like atoms of a non-metal or metalloid to those atoms."], "caution": "The crystal's structure or ground state is in some doubt; see the notes after the results.", "structure": {"cell": {"a": 34.457, "b": 5.598, "c": 7.746}, "sites": [["C", "8d", 0.1388, 0, 0], ["C", "8f", 0, 0.2244, 0.0912], ["C", "16g", 0.034, 0.1084, 0.044], ["C", "16g", 0.0749, 0.1792, 0.0746], ["C", "16g", 0.1588, 0.1943, 0.9335], ["C", "16g", 0.1991, 0.1849, 0.9369], ["H", "8f", 0, 0.1072, 0.66], ["H", "16g", 0.1436, 0.1536, 0.38], ["H", "16g", 0.2163, 0.1673, 0.3877], ["O", "16g", 0.0867, 0.1467, 0.6503], ["N", "8d", 0.0976, 0, 0], ["N", "8d", 0.2192, 0, 0]], "relaxed_in": "r²SCAN+rVV10", "starting_structure": "a measured one from the Crystallography Open Database"}, "values": {"mean_charges_e": {"C": 0.44, "H": 0.1, "O": -1.19, "N": -1.28}, "charges_of_unlike_sites_e": {"C1": 0.34, "C2": 0.0, "C3": -0.03, "C4": 1.53, "C5": -0.01, "C6": 0.56}, "mean_basin_volumes_Å3": {"C": 9.4, "H": 6.1, "O": 16.8, "N": 13.7}}, "ground_state": {"method": "r²SCAN+rVV10", "program": "our DFT code", "energy_above_hull_meV_per_atom": 251, "magnetic_order": "none"}, "notes_on_the_results": {"notes": ["The remaining notes are on the crystal's structure and ground state.", "Its volume ends 6% smaller than in the measured structure from which it began. The calculation leaves out thermal and zero-point expansion.", "In our tests on crystals of molecules, so narrow a gap in r²SCAN+rVV10 was typically 25 to 40% narrower than HSE06's, which may itself be too narrow."]}, "run_times": {"this_property": ["Our DFT code, r²SCAN+rVV10 single point with Bader charges (76 atoms, 60 k-points): 45 s on 16 vCPUs (Intel Xeon)."]}}